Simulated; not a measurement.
{"formula": "Ba2ThP2N6", "space_group": "R-3m", "property": "effective masses", "method": {"name": "r²SCAN without spin–orbit coupling or phonons, as the bare bands' conductivity masses, averaged over each edge's carriers at 300 K", "program": "The DFT code and BoltzTraP2 26.3.1", "known_error": "We have no test on the bands of thorium, whose masses depend strongly on the functional."}, "notes": ["A carrier's mass is the harmonic mean over directions.", "The distance to the next band is the least at one k-point, among the states within 0.1 eV of the edge.", "In reality an actinide's 5f bands are much changed by spin–orbit coupling and by correlation, which are left out, so the figures for any edge that is made of them are only a rough guide.", "The remaining notes are on the crystal's structure and ground state.", "The gap in r²SCAN is typically 20 to 30% too narrow, by our tests."], "structure": {"cell": {"a": 5.884, "c": 18.701}, "sites": [["Ba", "6c", 0, 0, 0.212], ["Th", "3a", 0, 0, 0], ["P", "6c", 0, 0, 0.4159], ["N", "18h", 0.1546, 0.8454, 0.5835]], "relaxed_in": "r²SCAN", "starting_structure": "a calculated one from the Alexandria database"}, "values": {"electron_mass_mₑ": 0.66, "electron_masses_by_direction_mₑ": {"in the ab plane": 0.66, "along c": 0.65}, "electron_density_of_states_mass_mₑ": 0.86, "effective_density_of_conduction_states_at_300_K_per_cm3": 2e+19, "conduction_bottom_at": "Γ", "distance_to_the_next_conduction_band_eV": 0.03, "hole_mass_mₑ": 0.92, "hole_masses_by_direction_mₑ": {"in the ab plane": 0.68, "along c": 3.1}, "hole_density_of_states_mass_mₑ": 1.1, "effective_density_of_valence_states_at_300_K_per_cm3": 2.9e+19, "valence_top_at": "Γ", "distance_to_the_next_valence_band_eV": 0.34}, "ground_state": {"method": "r²SCAN", "program": "dft", "energy_above_hull_meV_per_atom": 67, "magnetic_order": "none"}, "run_times": {"this_property": ["r²SCAN single point with band energies, 4 runs (11 atoms, 4×4×4 k-mesh): from 9 s (bands at 1 k-point) to 26 s (bands at 91 k-points) on 4 vCPUs (Intel Xeon), summing to 63 s.", "r²SCAN single point with band energies, 3 runs (11 atoms, 4×4×4 k-mesh): from 5 s (bands at 127 k-points) to 14 s (bands at 320 k-points) on 16 vCPUs, summing to 25 s.", "BoltzTraP2, band interpolation and Boltzmann transport (11 atoms, 4 bands, 320 irreducible k-points): 18 s on 4 vCPUs (AMD EPYC).", "Together these used 12 vCPU-minutes."]}}